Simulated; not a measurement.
{"formula": "IrP2", "space_group": "P2_1/c", "property": "point defect", "of": {"defect": "C on P's site", "site": ["P", "4e", 0.1654, 0.1235, 0.8119]}, "method": {"name": "r²SCAN supercell at one k-point, searched from several starting structures in PBEsol, corrected for its size, and set against HSE06's band edges", "program": "VASP 6.6.1, with our DFT code for the band edges and the permittivity, and pydefect 0.10.1 for the correction", "known_error": "Twenty-four acceptors' levels were 0.26 eV from measured ones on average, and mostly too deep; formation energies were 0.5 eV off for Schottky and Frenkel pairs, nearly all in halides, and a like calculation of neutral oxygen vacancies was 0.8 eV off."}, "notes": ["Charges from +1 to −1 were calculated, in a supercell of 72 atoms whose images lie 11.0 Å apart. There, at one mean-value k-point, away from Γ, VASP relaxed nine defect structures with PBEsol, and then, with r²SCAN, the best at each charge that the defect held. A relaxation stops, often at its first step in the second functional, once it is predicted to gain under 4 meV more in the first or 8 meV in the second, and that gain is counted. One that runs out of steps may have up to 50 meV left. The size correction (after Kumagai and Oba) uses a static permittivity of 20 to 22 by axis. Of two sites it is on the one that is lowest at a charge of −1, by 0.52 eV in PBEsol. Its other charges were started only there, and on another site its levels may differ.", "This method can miss carriers that trap themselves on low-spin Co in its oxides, so it may miss one on Ir here, and a shallow level may in truth be deep.", "Only the nearest neighbours are listed, so longer bonds may be left out."], "caution": "Some of these results are doubtful; see the notes after them.", "values": {"host_band_gap_eV": 1.17, "stable_charges": [0, -1], "transition_levels": [{"charges": "0/-1", "above_valence_band_eV": 0.02, "below_conduction_band_eV": 1.15, "kind": "shallow acceptor"}], "formation_energy_with_fermi_level_at_valence_band_top_eV": {"0": 3.09, "-1": 3.1}, "formation_energy_with_fermi_level_in_mid_gap_eV": 2.52, "growth_for_these_energies": {"favours_the_defect": "most", "chemical_potentials_from_elements_at_0_K_eV": {"C": 0.0, "P": -1.18}, "in_equilibrium_with": ["elemental C", "solid Ir₂P from the Materials Project"]}}, "structure": {"cell": {"a": 5.771, "b": 5.806, "c": 5.87, "beta": 111.32}, "sites": [["Ir", "4e", 0.2278, 0.0011, 0.2085], ["P", "4e", 0.1654, 0.1235, 0.8119], ["P", "4e", 0.3422, 0.6183, 0.1298]], "relaxed_in": "r²SCAN", "starting_structure": "a calculated one from the Materials Project"}, "ground_state": {"method": "r²SCAN", "program": "our DFT code", "energy_above_hull_meV_per_atom": 0, "magnetic_order": "none"}, "notes_on_the_results": {"notes": ["Aligned by the mean electrostatic potential, HSE06's valence-band top lies 0.28 eV below r²SCAN's, and its conduction-band bottom 0.14 eV above r²SCAN's, whose gap is 0.75 eV with the supercell's settings. These values leave out spin–orbit coupling, which hardly changes the ground state's gap. Unless it is said below, a deep level stays put while those edges move, so its depth changes by that edge's shift.", "The level (0/−1) is shallow: no deeper state of its hole was found by a search that began in PBEsol, and a hydrogen-like model with a calculated band mass of 0.47 free-electron masses binds it by roughly 0.016 eV.", "At a charge of −1, it has 1 P at 1.94 Å and 3 Ir at 2.21 to 2.25 Å, where P had 1 P at 2.22 Å and 3 Ir at 2.33 Å.", "With the Fermi level at the valence-band top, the formation energy is 3.15 eV at a charge of +1. By these runs that charge is never stable, and in a larger cell the defect may not keep it.", "The remaining notes are on the crystal's structure and ground state.", "At its size, the gap in r²SCAN is typically 20 to 40% too narrow, by our tests, and can be under half the real one."]}, "run_times": {"this_property": ["Our DFT code, r²SCAN single point (12 atoms, 48 k-points): 7 s on 4 vCPUs (AMD EPYC).", "Our DFT code, HSE06 single point with band energies (12 atoms, 80 k-points, bands at 5 k-points): 1.7 min on 16 vCPUs (AMD EPYC).", "Our DFT code, r²SCAN single point with band energies (12 atoms, 96 k-points, bands at 4 k-points): 13 s on 4 vCPUs (AMD EPYC).", "Our DFT code, r²SCAN DFPT Γ-point phonons, permittivity and Born charges with their ground state (12 atoms, 80 k-points, further k-points of its own for the field's response): 34 s on 16 vCPUs (AMD EPYC).", "pydefect, finite-size charge corrections, 9 runs: 2 to 3 s each on 4 vCPUs (AMD EPYC), summing to 19 s.", "Its runs, timed or not, include those on the perfect crystal, and any on an element, but not those behind its hull of competing phases."]}}